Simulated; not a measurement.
{"film": "amorphous In–Ga–Zn oxide (In:Ga:Zn = 5:1:3)", "defect": "two H in an oxygen vacancy", "series": "Pairs of H in oxygen vacancies in amorphous In–Ga–Zn oxide (In:Ga:Zn = 5:1:3), from site to site", "method": "Plane-wave PAW DFT in our DFT code, at the one k-point (¼, ¼, ¼) and at the film's own fixed lattice. r²SCAN found the structures, with the middle of a smooth cutoff at 330 eV in the searches and then at 540 eV. HSE06, DD-PBE0 and HISS are single points at those structures, at 510 eV. DD-PBE0 has 1/ε∞ = 0.255 of exact exchange, by the film's calculated ε∞, and HISS is a double range-separated hybrid. An even number of electrons was relaxed without spin, and then tested for a lower magnetic state in r²SCAN, but in the hybrids only at saddles with a narrow gap. \"HSE06, relaxed\" is no single point, but has each structure converged again in HSE06. At each charge DFT relaxed starting structures about the site, and for a full shell that stayed there a learned potential proposed more. The lowest form at the site was taken, which needn't be the lowest in the cell. Where hops were searched, it then settled, step by step, into any lower minimum that it reaches with its electrons kept, either over less than 0.2 eV or, if that minimum is no hop away, by a way no higher than its lowest hop. Values are for the settled form unless they say otherwise. At charge 0 only forms with both H on metals were searched, and others may lie lower. At +2, which was searched less widely, the pair is H₂, or one H on metal with a hydroxyl near it. A formation energy has the Fermi level at the conduction edge, counts O from ½O₂ and H from ½H₂ at rest, and has Kumagai and Oba's correction for a charge's images. A level (q/q′) is the Fermi level at which those charges tie. Levels are counted from the same method's conduction edge in the perfect cell, with its atoms at rest, so a negative one is in the gap and a positive one in the band. That edge is at Γ, from a 2×2×2 mesh. Electrons that spread over more than a quarter of the atoms are the band's, and give no value. Atoms' shares and charges, lengths and harmonic wavenumbers are r²SCAN's. A free energy adds the ideal gas and three modes for each atom that comes or goes, and no other change in the film's vibrations or edges. To see whether the glass itself had relaxed, each full shell's form was undone, with any missing O put back in the best of up to 25 holes. A form one hop away wasn't, and may include such a gain. It's the end of one of the lowest few hops, and others may end lower. In, Ga and Zn count as bonded to O within 2.65, 2.35 and 2.5 Å, and to H within 2.45, 2.2 and 2.25. A bond to O is broken or made if it passes that by 0.15 Å on both sides. Coordinates are in Å from the O, the vacant site, the H or the middle of two H.", "film's_making": "The film is modelled by 6 cubic, periodic and stoichiometric cells of 168 atoms, with no surface and no hydrogen of their own. A learned potential cooled each from a melt, at 10 K/ps from 1,900 to 700 K, at no pressure. 2 more of this film's cells were dropped for beginning to crystallise. r²SCAN relaxed the cells to zero pressure, though a cube keeps a shear stress of about 1 GPa, and aged them: it put a vacancy (neutral, and +2) or a proton at each O, or a hydride beside each metal atom, relaxed, undid that and relaxed again, and kept any form that was over 0.04 eV lower with no O–O or metal–metal bond. A wider search can still find lower ones. A sputtered or ALD film isn't made so, and its structure may differ.", "known_errors": "At 34 sites r²SCAN's search was repeated with twice the effort and another seed. Of their 60 forms, 49 kept their energy within 0.05 eV. Seven came out lower, by up to 0.4 eV (about 30% of r²SCAN's gap), and four higher, by up to 0.75. Forms in five compositions were relaxed again in cells eight times as large, in r²SCAN at the lower cutoff and with no new search. Some bare vacancies then gave their electrons to the band, and fell by 0.4 to 1.5 eV (30% of r²SCAN's gap or more), so the small cell can hold forms that a film wouldn't. They were all three neutral ones whose filled level lay within 0.3 eV of the conduction edge, three of 13 from there to 0.7, and seven of nine at +1 within 0.6, but none of 13 deeper forms. With electrons kept at the defect, 39 levels moved by 0.05 eV (root mean square; 4% of that gap), and 81 formation energies by 0.06, but 20 others, in which more than five atoms move over 0.5 Å, by 0.18 (15%). At the same structures, 16 r²SCAN levels differed in VASP by 0.04 eV, and 40 formation energies by 0.07 (root mean squares; 3 and 5% of the gap). From each method's conduction edge, 29 levels lay on average 0.57 eV higher in r²SCAN than in the RPA with G₀W₀'s edge, and 0.40 higher in HSE06 (19 and 14% of G₀W₀'s gap). DD-PBE0's and HISS's differed from the RPA's by 2 and 5% of it (root mean squares), though their gaps are 17% wider.", "lab_check": "We found no measured thermodynamic level or formation energy of this defect in an amorphous film, so those and their trends with composition are unchecked. HSE06's gap of amorphous InGaZnO₄ is 21% under measured ones, and DD-PBE0's and HISS's are 8 to 9% over.", "cell": {"atoms": "In40 Ga8 Zn24 O96", "side_Å": 12.96, "film's_density_g/cm³": 6.31}, "site": "cell 3, site 164 (In3Ga), an O that was chosen at random, apart from its cell's others", "that_O_in_the_perfect_film": {"its_metals_(and_how_many_O_each_has)": "Ga at 1.88 Å (5 O), In at 2.16 Å (6 O), In at 2.18 Å (5 O), In at 2.23 Å (6 O)", "Bader_charge_e": -1.32, "electron's_potential_energy_over_the_mean_at_O_eV": 0.14, "atoms_within_3.5_Å_xyz": "O 0.00 0.00 0.00; Ga 0.92 0.66 -1.50; In 0.55 -1.52 1.43; In -1.19 1.14 1.42; In -1.66 -1.07 -1.03; O -0.57 0.07 -2.58; O -1.46 -0.88 2.13; O -2.68 0.58 -0.03; O 2.03 0.03 1.89; O -0.67 -2.72 0.02; O 2.45 1.47 -0.64; O 0.12 2.73 1.07; O 2.17 -0.84 -1.83; O 0.33 2.48 -2.10; O 2.22 -2.37 0.52; In 3.31 -0.43 0.11"}, "cell's_gap_eV": {"r²SCAN": 0.97, "HSE06": 2.04, "DD-PBE0": 2.78, "HISS": 2.94, "HSE06, relaxed": 2.08}, "calculated_static_permittivity_in_the_correction": 14.3, "charges": [{"charge": "+2", "starting_structures": "31, of which 2 went to another place or bonding", "hydrogen_is": "one H on metal and a hydroxyl", "hydrogen": [{"nearest_O_Å": 2.588, "its_metals": "Ga at 1.73 Å (4 O), In at 2.24 Å (5 O), In at 2.34 Å (5 O)", "other_H_Å": 4.278, "Bader_charge_e": -0.53}, {"nearest_O_Å": 0.983, "next_O_Å": 1.89, "between_those_O_Å": 2.85, "nearest_O's_metals": "Zn at 2.09 Å (4 O), Zn at 2.10 Å (4 O), In at 2.21 Å (5 O)", "other_H_Å": 4.278, "Bader_charge_e": 0.6}], "from_the_chosen_site_Å": 2.17, "film's_change": {"furthest_move": "O by 0.66 Å", "move_over_0.5_Å": "1 O", "bonds_broken": "1 In–O", "bonds_made": "1 Zn–O"}, "atoms_within_3.5_Å_xyz": "In -0.40 0.27 1.09; O 1.14 -1.07 0.24; O -1.59 -0.68 -0.42; H -0.76 1.97 -0.32; H 0.76 -1.97 0.32; O 1.15 1.56 1.49; Zn 1.38 -0.91 -1.82; O 1.32 1.07 -1.99; O -1.05 -1.30 2.44; Zn -1.25 -2.38 -1.37; O -2.32 1.05 1.70; In 2.55 1.69 -0.26; Zn 2.25 -0.75 2.00; Ga 0.00 2.59 -1.74; In -2.68 0.84 -1.47; O 0.14 -2.16 -2.71; In -3.00 -1.09 1.36", "H's_wavenumbers_cm⁻¹": [3389, 1368, 1034, 885, 877, 760], "formation_energy_eV": {"r²SCAN": 2.09, "HSE06": 2.17, "DD-PBE0": 2.82, "HISS": 3.12, "HSE06, relaxed": 2.27}, "of_which_the_images'_correction_in_r²SCAN_eV": 0.37, "to_add_for_a_free_energy_eV": {"for its O, against 0.2 bar of O₂": {"100 °C": -0.4}, "for its H, against 0.05 bar of H₂": {"100 °C": 0.75}, "note": "Those two gases can't be in equilibrium together. In H₂, water sets a far lower potential for O, which wasn't calculated."}}, {"charge": "+1", "starting_structures": "2, of which 1 trapped their charge elsewhere in the film and 1 gave electrons to the conduction band", "no_form": "r²SCAN found none here, and the hybrids weren't tried."}, {"charge": "0", "starting_structures": "39, of which 1 went to another place or bonding", "hydrogen_is": "two H on metals", "hydrogen": [{"nearest_O_Å": 2.369, "its_metals": "In at 1.71 Å (3 O), In at 2.39 Å (5 O)", "other_H_Å": 2.622, "Bader_charge_e": -0.33}, {"nearest_O_Å": 2.61, "its_metals": "Ga at 1.66 Å (4 O), In at 2.39 Å (3 O), In at 2.44 Å (5 O)", "other_H_Å": 2.622, "Bader_charge_e": -0.52}], "from_the_chosen_site_Å": 1.28, "film's_change": {"furthest_move": "O by 0.92 Å", "move_over_0.5_Å": "2 O", "bonds_broken": "1 In–O", "bonds_made": "3 In–O"}, "atoms_within_3.5_Å_xyz": "H 0.13 -0.21 1.29; H -0.13 0.21 -1.29; In 0.10 -1.59 0.27; In -1.63 1.15 0.40; O 2.19 0.67 0.34; O -0.31 2.65 -0.13; O -2.43 -0.77 0.90; Ga 0.52 0.75 -2.72; O 1.80 -2.25 -0.67; O -1.09 -2.51 -1.22; O -1.30 0.93 2.79; O -2.87 0.67 -1.35; In 3.03 -0.45 -1.19; Ga 2.55 0.30 2.10; In 1.90 2.72 -0.34; In -2.18 -1.04 -2.37", "H's_wavenumbers_cm⁻¹": [1813, 1512, 798, 757, 723, 443], "formation_energy_eV": {"r²SCAN": 4.34, "HSE06": 4.15, "DD-PBE0": 4.15, "HISS": 4.33, "HSE06, relaxed": 4.16}, "to_add_for_a_free_energy_eV": {"for its O, against 0.2 bar of O₂": {"100 °C": -0.4}, "for its H, against 0.05 bar of H₂": {"100 °C": 0.6}, "note": "Those two gases can't be in equilibrium together. In H₂, water sets a far lower potential for O, which wasn't calculated."}}], "level_(+2/0)_from_the_conduction_edge_eV": {"r²SCAN": 1.13, "HSE06": 0.99, "DD-PBE0": 0.66, "HISS": 0.6, "HSE06, relaxed": 0.94}, "stable_charge_at_the_conduction_edge,_before_any_hop": {"r²SCAN": "+2", "HSE06": "+2", "DD-PBE0": "+2", "HISS": "+2", "HSE06, relaxed": "+2"}, "those_methods_agree_on_it": true, "formation_energy_of_this_site's_vacancy_with_no_H,_before_any_settling_elsewhere,_by_charge_eV": {"+2": {"r²SCAN": 2.3, "HSE06": 2.48, "DD-PBE0": 3.14, "HISS": 3.6, "HSE06, relaxed": 2.56}, "0": {"r²SCAN": 3.6, "HSE06": 3.36, "DD-PBE0": 3.39, "HISS": 3.84, "HSE06, relaxed": 3.36}}, "energy_of_filling_it_from_H₂,_for_each_H,_with_electrons_at_the_conduction_edge_eV": {"from charge 0 to 0": {"r²SCAN": 0.37, "HSE06": 0.4, "DD-PBE0": 0.38, "HISS": 0.24, "HSE06, relaxed": 0.4}, "from charge +2 to 0": {"r²SCAN": 1.02, "HSE06": 0.84, "DD-PBE0": 0.51, "HISS": 0.36, "HSE06, relaxed": 0.8}}, "note_on_the_runs": "A run of rough relaxations has up to four, with the time of all and the steps of the longest.", "run_times": ["rough r²SCAN relaxations of a search, in our DFT code, 23 runs (168 to 169 atoms): 79 to 605 s each on 8 vCPUs (AMD EPYC).", "relaxations with a learned potential, and not DFT, 2 runs (169 atoms): 6 to 8 s each on one shared H100.", "r²SCAN relaxation and single point, in our DFT code, 3 runs (168 to 169 atoms): 153 to 267 s each on 8 vCPUs (AMD EPYC).", "single points in HSE06, DD-PBE0, HISS, with the search for lower states, in our DFT code, 3 runs (168 to 169 atoms): 37 to 52 s each on one H200.", "HSE06 relaxation and single point, in our DFT code, 3 runs (168 to 169 atoms): 21 to 22 s each on one H200.", "r²SCAN force constants by finite differences, in our DFT code, 3 runs (168 to 169 atoms): 230 to 436 s each on 8 vCPUs (AMD EPYC).", "the molecule O₂ in each method, in our DFT code (2 atoms): 43 s on one H200.", "the molecule H₂ in each method, in our DFT code (2 atoms): 44 s on one H200.", "single points in r²SCAN, HSE06, DD-PBE0, HISS, with the search for lower states, in our DFT code (168 atoms): 120 s on one H200.", "single points in HSE06, with the search for lower states, in our DFT code (168 atoms): 35 s on one H200."]}